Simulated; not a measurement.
{"formula": "Nb10Ga3Sn3", "space_group": "Fmm2", "property": "electric field gradients and quadrupole couplings", "method": {"name": "r²SCAN", "program": "dft", "known_error": "In our tests on 74 crystals, 83 quadrupole couplings of various elements lay typically 10% from the measured ones, and within 25% four times in five, though small ones can be far off."}, "notes": ["The gradients are for atoms at rest. Vzz is the tensor's principal value of largest size. A coupling is the size of eQVzz/h, for the isotope's tabulated quadrupole moment Q (Stone, IAEA, INDC(NDS)-0833, 2021). A site's number counts its element's sites in the structure's order.", "Spin–orbit coupling is left out, which can move the gradients at and beside Sn. In our tests it moved some heavy elements' by next to nothing, and Bi's in Bi₂Se₃ by over half."], "caution": "Some of these results are doubtful; see the notes after them.", "structure": {"cell": {"a": 5.128, "b": 15.018, "c": 14.945}, "sites": [["Nb", "8c", 0, 0.1032, 0], ["Nb", "8c", 0, 0.1046, 0.3595], ["Nb", "8c", 0, 0.1709, 0.5718], ["Nb", "8c", 0, 0.1774, 0.785], ["Nb", "8d", 0.2471, 0, 0.6718], ["Ga", "4a", 0, 0, 0.5093], ["Ga", "8b", 0.25, 0.25, 0.43], ["Sn", "4a", 0, 0, 0.8432], ["Sn", "8c", 0, 0.169, 0.1781]], "relaxed_in": "r²SCAN", "starting_structure": "a guess, made by putting other elements into another crystal's structure, and relaxing or resizing it with learned potentials"}, "values": {"sites": {"Nb1": {"Vzz_1e21_V_per_m2": -4.44, "asymmetry": 0.58, "isotope": "93Nb", "quadrupole_coupling_size_MHz": 34.4, "highest_NQR_line_MHz": 5.57}, "Nb2": {"Vzz_1e21_V_per_m2": -2.76, "asymmetry": 0.65, "isotope": "93Nb", "quadrupole_coupling_size_MHz": 21.4, "highest_NQR_line_MHz": 3.44}, "Nb3": {"Vzz_1e21_V_per_m2": 2.63, "asymmetry": 0.66, "isotope": "93Nb", "quadrupole_coupling_size_MHz": 20.4, "highest_NQR_line_MHz": 3.27}, "Nb4": {"Vzz_1e21_V_per_m2": -2.64, "asymmetry": 1.0, "isotope": "93Nb", "quadrupole_coupling_size_MHz": 20.4, "highest_NQR_line_MHz": 3.11}, "Nb5": {"Vzz_1e21_V_per_m2": 5.1, "asymmetry": 0.04, "isotope": "93Nb", "quadrupole_coupling_size_MHz": 39.5, "highest_NQR_line_MHz": 6.58}, "Ga1": {"Vzz_1e21_V_per_m2": 5.98, "asymmetry": 0.17, "Vzz_axis": "along a", "isotope": "69Ga", "quadrupole_coupling_size_MHz": 24.7, "highest_NQR_line_MHz": 12.4}, "Ga2": {"Vzz_1e21_V_per_m2": 5.02, "asymmetry": 0.08, "Vzz_axis": "along a (towards a neighbouring Ga)", "isotope": "69Ga", "quadrupole_coupling_size_MHz": 20.7, "highest_NQR_line_MHz": 10.4}, "Sn1": {"Vzz_1e21_V_per_m2": 10.2, "asymmetry": 0.25}, "Sn2": {"Vzz_1e21_V_per_m2": 9.37, "asymmetry": 0.38}}}, "ground_state": {"method": "r²SCAN", "program": "dft", "energy_above_hull_meV_per_atom": 7, "magnetic_order": "none"}, "notes_on_the_results": {"notes": ["By Löwdin's projections, Ga1's p orbital along the axis of Vzz holds 0.79 electrons, and the two across it 0.86 each on average; Ga2's p orbital along the axis of Vzz holds 0.72 electrons, and the two across it 0.88 each on average. These counts move charge from anions to cations, so they compare only between sites with like neighbours, and to about 0.03 electron. In our tests an imbalance of under 0.2 electron followed the gradient poorly.", "At Nb1, Nb2, Nb3, Nb4, Nb5, Sn1 and Sn2, a coarser mesh of k-points may change the gradient by up to a quarter, or by 0.04 × 10²¹ V/m² where it is small.", "Where the asymmetry is near 1, Vzz's sign and axis say little."]}, "run_times": {"this_property": ["r²SCAN single point with electric field gradients, 2 runs (16 atoms): 15 s (320 k-points) and 24 s (648 k-points) on 16 vCPUs (AMD EPYC).", "r²SCAN single point (16 atoms, 320 k-points): 26 s on 16 vCPUs (AMD EPYC).", "Together these used 17 vCPU-minutes."]}}